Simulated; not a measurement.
{"formula": "Sr2ScAlSe5", "space_group": "Cmc2_1", "property": "large polarons", "method": {"name": "r²SCAN+rVV10, by Fröhlich's model and Feynman's solution of it, from the band masses, the Born charges and the vibrations at Γ, with the response to a field in r²SCAN", "program": "dft", "known_error": "In our tests on six simple semiconductors and halides, the electrons' coupling lay within 20% of the value that follows from measurements in five (listed by Devreese, arXiv:cond-mat/0004497) and was half of it in CuCl (whose measured phonon we took from memory), and holes, edges of d or f bands and compounds of Pb, Bi or Po weren't tested."}, "notes": ["Spin–orbit coupling is left out. Where an edge is made of the levels of Se, other than s levels, it can change that carrier's mass severalfold, and the other values change with the mass.", "Masses are in electron masses, at the polar phonons' energy from each band edge, and α is the Fröhlich coupling. The model leaves out short-range forces, which can trap a carrier whatever its α.", "Here k is in the reciprocal vectors of the cell that is given.", "The remaining notes are on the crystal's structure and ground state.", "The gap in r²SCAN+rVV10 is typically 20 to 30% too narrow, by our tests."], "values": {"electron_frohlich_coupling": 1.86, "electron_polaron_binding_meV": 48, "electron_polaron_mass_m_e": 0.87, "hole_frohlich_coupling": 2.19, "hole_polaron_binding_meV": 57, "hole_polaron_mass_m_e": 1.5, "mean_longitudinal_polar_phonon_meV": 25}, "structure": {"cell": {"a": 4.011, "b": 18.036, "c": 12.73}, "sites": [["Sr", "4a", 0, 0.1182, 0], ["Sr", "4a", 0, 0.1286, 0.362], ["Sc", "4a", 0, 0.2091, 0.6562], ["Al", "4a", 0, 0.4389, 0.2502], ["Se", "4a", 0, 0.0487, 0.6433], ["Se", "4a", 0, 0.2924, 0.0167], ["Se", "4a", 0, 0.311, 0.3075], ["Se", "4a", 0, 0.3525, 0.6781], ["Se", "4a", 0, 0.5011, 0.4104]], "relaxed_in": "r²SCAN+rVV10", "starting_structure": "a calculated one from the Alexandria database"}, "ground_state": {"method": "r²SCAN+rVV10", "program": "dft", "energy_above_hull_meV_per_atom": 7, "magnetic_order": "none"}, "notes_on_the_results": {"notes": ["ε∞ is 5.92 and ε₀ is 13.6, and 1/ε∞ − 1/ε₀, as a mean over directions, is 0.0952. The longitudinal polar modes that screen most lie between 10 and 43 meV. One mean stands for them only roughly.", "Electrons, at the zone-boundary point k = (0, 1, 0): the conductivity mass is 0.58, and α uses ⟨√m⟩² = 0.65. Summed over the polar modes, α is 1.86, and with a mean phonon of 25 meV the length √(ħ/2mω) is 15.3 Å. The polaron is bound by 47.8 meV, and its mass is 0.87. With the band's anisotropy, the coupling adds to the polaron's mass, to first order, as α = 2.15 would in a round band. By direction and band, the masses run from about 0.31 to 2.0 or more, so one mass stands for them only roughly.", "Holes, at Γ: the conductivity mass is 0.82, and α uses ⟨√m⟩² = 0.91. Summed over the polar modes, α is 2.19, and with a mean phonon of 25 meV the length √(ħ/2mω) is 12.8 Å. The polaron is bound by 57.0 meV, and its mass is 1.5. With the band's anisotropy, the coupling adds to the polaron's mass, to first order, as α = 3.03 would in a round band. By direction and band, the masses run from about 0.22 to 2.2 or more, so one mass stands for them only roughly. The band is no ellipsoid, and by a rough estimate its warping could change the polaron's mass by a tenth to a fifth.", "Each band within 0.12 eV of an edge is calculated out to 0.4 Å⁻¹ from it, and interpolated smoothly between the calculated directions. The conductivity mass is from the carriers' mean squared speed in those bands, by Boltzmann's weights. Their kT is set to two fifths of the phonons' energy, so that a parabolic band's current would be carried at that energy.", "For the coupling and the range of masses, a band is taken as a parabola in each direction, which understates α and the polaron's mass where it flattens further out. Where it doesn't reach the phonons' energy, the parabola is fitted where it comes nearest to that, and is rough. In the coupling, a split-off band counts by its Boltzmann factor at 300 K, or is left out if it's over 0.04 eV away and flat in some direction. A polaron's mass is the conductivity mass times the factor that Feynman's whole solution gives for the ellipsoid that best fits its band."]}, "run_times": {"this_property": ["r²SCAN+rVV10 finite-difference Γ-point phonons with their ground state (18 atoms, 40 k-points): 4.2 min on 16 vCPUs (Intel Xeon).", "r²SCAN DFPT permittivity and Born charges with their ground state (18 atoms, 40 k-points, further k-points of its own for the field's response): 33 s on 16 vCPUs (AMD EPYC).", "r²SCAN+rVV10 single point with band energies, 2 runs (18 atoms, 20 k-points, bands at 56 k-points): 25 to 37 s each on 16 vCPUs (Intel Xeon).", "Together these used 93 vCPU-minutes."]}}